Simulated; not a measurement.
{"formula": "ScZrB4", "space_group": "P6/mmm", "property": "Bader charges", "method": {"name": "r²SCAN, with Bader's analysis of the density", "program": "our DFT code", "known_error": "In our tests on over 100 crystals, our DFT code's and VASP's mean charges of an element differed by 0.01 e in the median, and by about 0.3 e at most, in perchlorates, where our DFT code's match a calculation with all the electrons."}, "notes": ["A Bader charge is not an oxidation state: in a salt it's usually smaller, and in an alloy it also counts how the atoms share the space.", "Our own script averages the atoms' charges, and gives any maximum of the density on a bond between two like atoms of a non-metal or metalloid to those atoms.", "Electrons between the atoms, as in an electride, count as an atom's unless the density has a maximum there."], "caution": "The crystal's structure or ground state is in some doubt; see the notes after the results.", "structure": {"cell": {"a": 3.152, "c": 7.095}, "sites": [["Sc", "1a", 0, 0, 0], ["Zr", "1b", 0, 0, 0.5], ["B", "4h", "1/3", "2/3", 0.2483]], "relaxed_in": "r²SCAN", "starting_structure": "a calculated one, made by putting other elements into a structure from the Materials Project or the Crystallography Open Database and relaxing it with the learned potential PET-OMat"}, "values": {"mean_charges_e": {"Sc": 1.58, "Zr": 1.67, "B": -0.81}, "mean_basin_volumes_Å3": {"Sc": 9.4, "Zr": 11.8, "B": 9.9}}, "ground_state": {"method": "r²SCAN", "program": "our DFT code", "energy_above_hull_meV_per_atom": 8, "magnetic_order": "none"}, "notes_on_the_results": {"notes": ["The remaining notes are on the crystal's structure and ground state.", "Another structure of this formula, one from OQMD in space group Immm, lies 6 meV per atom below the crystal."]}, "run_times": {"this_property": ["Our DFT code, r²SCAN single point with Bader charges (6 atoms, 1,792 k-points): 9 s on 4 vCPUs (AMD EPYC)."]}}